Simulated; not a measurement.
{"formula": "RbSrHgBi", "space_group": "F-43m", "property": "orbital make-up of the electronic states", "method": {"name": "r²SCAN+rVV10, with Löwdin's projections of the states", "program": "our DFT code", "known_error": "In our tests on 61 crystals, our DFT code and VASP agreed within 0.05 eV on a centre and 1 point on a share nine times in ten, but another choice of orbitals often changes a share by 10 to 60% of itself, and typically moves a centre by 0.1 eV, or by 0.3 for an early metal's d and 0.7 for a metal's p."}, "notes": ["Our DFT code projects the states on free atoms' orbitals, made orthogonal by Löwdin's method, and our own script averages over energy, so counts and shares are approximate.", "A shell's centre is the mean energy of the middle 80% of its filled states, over all its element's atoms, and its marks are the means around their 10% and 90% points. Its count includes its share of the bonds, so a formally empty shell has one too.", "Energies are from the valence-band top, and states are counted down to −17 eV. A shell may have gaps between its marks, so its centre is a mean and needn't be a level. Weight in a distant band can pull a mark far out, and the centre too.", "The shares of the highest filled and the lowest empty state are means over any states that are degenerate with them. Those within 0.3 eV can differ, since a flatter band nearby can outweigh that state.", "The empty d shell of Sr is projected on for the shares, and not for the counts.", "The d shell of Sr is wide enough to take in part of the neighbours' states, so its weight in the filled states can be too high.", "These states are calculated without spin–orbit coupling, which would split Bi 6p, Hg 5d and Rb 4p, and could mix or swap the make-up of the band edges.", "The remaining notes are on the crystal's structure and ground state.", "The ground state's two gaps alone don't show whether spin–orbit coupling has inverted the bands.", "Without spin–orbit coupling, the gap in r²SCAN+rVV10 of a compound of Pb, Bi or Po can be far wider than the real one, as it is in PbTe and Bi₂Te₃.", "With spin–orbit coupling a gap in r²SCAN+rVV10 is usually too narrow, unless the bands are inverted, so it needn't be nearer the real one than the gap without."], "caution": "Some of these results are doubtful; see the notes after them.", "values": {"filled_shells": {"Rb 4p": {"electrons_per_atom": 6.0, "centre_eV": -11.57, "lower_mark_eV": -11.7, "upper_mark_eV": -11.3}, "Hg 5d": {"electrons_per_atom": 10.0, "centre_eV": -7.05, "lower_mark_eV": -7.1, "upper_mark_eV": -7.0}, "Bi 6s": {"electrons_per_atom": 1.8, "centre_eV": -9.44, "lower_mark_eV": -10.1, "upper_mark_eV": -9.1}, "Bi 6p": {"electrons_per_atom": 4.7, "centre_eV": -0.79, "lower_mark_eV": -1.9, "upper_mark_eV": -0.3}}, "shares_within_0.3_eV_of_the_valence_band_top_percent": {"Bi 6p": 68, "Sr 4d": 11, "the rest": 20}, "shares_within_0.3_eV_of_the_conduction_band_bottom_percent": {"Sr 4d": 31, "Bi 6s": 8, "Bi 6p": 5, "the rest": 55}, "shares_of_the_highest_filled_state_percent": {"Bi 6p": 67, "Sr 4d": 2, "the rest": 31}, "shares_of_the_lowest_empty_state_percent": {"Sr 4d": 49, "Bi 6s": 9, "the rest": 42}}, "structure": {"cell": {"a": 8.271}, "sites": [["Rb", "4a", 0, 0, 0], ["Sr", "4b", 0.5, 0.5, 0.5], ["Hg", "4c", 0.25, 0.25, 0.25], ["Bi", "4d", 0.75, 0.75, 0.75]], "relaxed_in": "r²SCAN+rVV10", "starting_structure": "a calculated one from the Alexandria database"}, "ground_state": {"method": "r²SCAN+rVV10", "program": "our DFT code", "energy_above_hull_meV_per_atom": 37, "magnetic_order": "none"}, "notes_on_the_results": {"notes": ["The highest energy at which Rb 4p holds most of the states is −11.50 eV, and the next band begins 1.70 eV above that.", "The rest of the states lies in shells that aren't named, such as most elements' outer s, or in no orbital, as between the atoms. At the conduction-band bottom it is so large that the named shells are a poor description. Most metals' empty p shells aren't projected on, so their neighbours' counts and shares take in part of that weight."]}, "run_times": {"this_property": ["Our DFT code, r²SCAN+rVV10 single point with density of states, 2 runs (4 atoms, 6×6×6 k-mesh, 12×12×12 k-mesh for the density of states): 39 to 68 s each on 4 vCPUs (Intel Xeon).", "Of these, the runs added for the analysis of the shells (methods run: r²SCAN+rVV10) used 2.6 vCPU-minutes.", "Of these, the runs added for the analysis of the band edges (methods run: r²SCAN+rVV10) used 4.5 vCPU-minutes.", "A calculation may also rest on runs that weren't added for it."]}}